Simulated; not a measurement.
{"formula": "Cs3KH4", "space_group": "Cmmm", "property": "relaxed structure and formation energy", "method": {"name": "r²SCAN+rVV10", "program": "dft"}, "notes": ["A learned potential took the relaxation's first steps, and DFT finished it. No distortion of lower symmetry was looked for, except any that an order of spins or orbitals brings, so the crystal may be unstable against one.", "The hull is built from a list of measured and predicted phases of these elements, in the same method. Most of those were relaxed by a learned potential and then loosely by DFT, which in a few left the potential's cell as it was.", "The formation energy leaves out zero-point energy, which matters with so much hydrogen.", "A label such as Cs1 counts that element's sites, in the structure's order.", "The formation energy is relative to bcc Cs, bcc K and H₂ molecules.", "Our list of phases has no other structure of this formula, so none was compared.", "The gap in r²SCAN+rVV10 is typically 20 to 30% too narrow, by our tests."], "values": {"formation_energy_eV_per_atom": -0.28, "energy_above_hull_meV_per_atom": 22, "cohesive_energy_eV_per_atom": 1.86, "band_gap_eV": 2.34, "gap_is_direct": true, "least_direct_gap_eV": 2.34, "density_g_per_cm3": 3.17, "volume_Å3_per_atom": 28.92, "magnetic_order": "none", "dimensions_of_bonding": 3, "is_polar": false, "nearest_neighbours_Å": {"K–H": 2.94, "Cs–H": 3.07}, "neighbours": {"Cs1": "6 H (4 at 3.18 and 2 at 3.20 Å) [CsH₆ octahedron, angles 85 to 95°]", "Cs2": "6 H (4 at 3.07 and 2 at 3.08 Å) [CsH₆ octahedron, angles 86 to 94°]", "K": "6 H (2 at 2.94 and 4 at 2.96 Å) [KH₆ octahedron, angles 86 to 94°]", "H1": "2 K at 2.96 Å and 4 Cs (2 at 3.08 and 2 at 3.18 Å)", "H2": "1 K at 2.94 Å and 5 Cs (4 at 3.07 and 1 at 3.20 Å)"}, "lowest_mixture_of_other_formulas": [{"formula": "CsH", "space_group": "Pm-3m", "share_of_atoms": 0.75, "formation_energy_eV_per_atom": -0.3, "structure_is_from": "the Materials Project"}, {"formula": "KH", "space_group": "Fm-3m", "share_of_atoms": 0.25, "formation_energy_eV_per_atom": -0.309, "structure_is_from": "the Materials Project"}], "energy_above_that_mixture_meV_per_atom": 22}, "structure": {"cell": {"a": 8.731, "b": 12.285, "c": 4.314}, "sites": [["Cs", "2a", 0, 0, 0], ["Cs", "4f", 0.25, 0.25, 0.5], ["K", "2b", 0.5, 0, 0], ["H", "4h", 0.268, 0, 0.5], ["H", "4i", 0, 0.2603, 0]], "relaxed_in": "r²SCAN+rVV10", "before_relaxation": {"source": "a calculated one from the Alexandria database", "space_group": "Cmmm", "cell": {"a": 8.807, "b": 12.429, "c": 4.374}, "sites": [["Cs", "2a", 0, 0, 0], ["Cs", "4f", 0.25, 0.25, 0.5], ["K", "2b", 0.5, 0, 0], ["H", "4h", 0.2659, 0, 0.5], ["H", "4i", 0, 0.2592, 0]]}}, "notes_on_the_results": {"notes": ["The CsH in the mixture lies 7 meV per atom below a measured form, which is in space group Fm-3m (COD 9008622).", "The relaxed crystal is itself among the listed phases, one from Alexandria.", "No moments survive from a start with parallel spins.", "The band gap is direct, at Γ. The valence bands are as high at the zone-boundary point k = (0, 1, 0.5), to within 0.01 eV. Here k is in the reciprocal axes of the conventional cell."], "on_the_method": {"known_error": "On compounds with a large volume per atom in our tests, it missed measured formation enthalpies by 0.06 eV per atom and volumes by 1.7% on average. Its competing phases and elements may have used any of our builds. Put on one zero, their energies agreed within 0.13 meV per atom in nine of ten, but about one magnetic run in fifty ended in another state."}}, "run_times": {"relaxation_and_ground_state": ["The learned potential PET-MAD, first guess at the structure, which DFT may not use (8 atoms): 11 s on 4 vCPUs (AMD EPYC).", "r²SCAN+rVV10 single point, 2 runs (8 atoms): 11 s (54 k-points, spin-polarised) and 13 s (180 k-points) on 4 vCPUs (Intel Xeon).", "r²SCAN+rVV10 relaxation (8 atoms, 54 k-points, 4 steps): 10 s on 4 vCPUs (Intel Xeon).", "r²SCAN+rVV10 single point with band energies, 2 runs (8 atoms, 54 k-points): 8 s (bands at 21 k-points) and 12 s (bands at 72 k-points) on 4 vCPUs (Intel Xeon).", "Together these used 4.3 vCPU-minutes."]}}